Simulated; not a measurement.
{"formula": "Li2BaIn2Sn2", "space_group": "R-3m", "property": "plasma frequency and Fermi velocity", "method": {"name": "r²SCAN", "program": "The DFT code and BoltzTraP2 26.3.1", "known_error": "In our tests on 28 metals, its plasma frequencies missed the measured ones by 13% in the median and were mostly too high, most of all in the magnets Fe and FeSn, at 1.7 and 2.6 times the measured."}, "notes": ["BoltzTraP2 interpolated the bands from 2317 irreducible k-points. The sums over the Fermi surface are at 300 K, without spin–orbit coupling. The plasma frequency is Drude's, unscreened. All electrons are taken to have one mean free path λ, which isn't calculated. Correlations that make electrons heavier are left out."], "values": {"plasma_frequency_eV": 1.59, "rms_fermi_velocity_1e5_m_per_s": 4.81, "resistivity_times_mean_free_path_1e-16_ohm_m2": 103, "lowest_plasma_frequency_eV": 1.21, "highest_plasma_frequency_eV": 1.75, "resistivity_times_mean_free_path_along_best_axis_1e-16_ohm_m2": 84.4, "resistivity_times_mean_free_path_along_worst_axis_1e-16_ohm_m2": 188}, "structure": {"cell": {"a": 4.801, "c": 28.21}, "sites": [["Li", "6c", 0, 0, 0.1474], ["Ba", "3a", 0, 0, 0], ["In", "6c", 0, 0, 0.4478], ["Sn", "6c", 0, 0, 0.2548]], "relaxed_in": "r²SCAN", "starting_structure": "a calculated one from the Alexandria database"}, "ground_state": {"method": "r²SCAN", "program": "dft", "energy_above_hull_meV_per_atom": 0, "magnetic_order": "none"}, "notes_on_the_results": {"notes": ["The plasma frequency is 1.75 eV in the ab plane and 1.21 along c, with a root mean square of 1.59. On their own k-mesh, these sums have 0.11 states per eV and atom at the Fermi level.", "The resistivity times λ is 84.4 × 10⁻¹⁶ Ω m² in the ab plane and 188 along c, with a harmonic mean of 103."]}, "run_times": {"this_property": ["r²SCAN single point with band energies, 2 runs (7 atoms, 256 k-points): 10 s (bands at 50 k-points) and 12 s (bands at 132 k-points) on 4 vCPUs (Intel Xeon).", "r²SCAN single point with band energies, 7 runs (7 atoms, 256 k-points): from 8 s (bands at 320 k-points) to 37 s (bands at 2,317 k-points) on 16 vCPUs (Intel Xeon), summing to 2.0 min.", "BoltzTraP2, band interpolation and Boltzmann transport, 5 runs (7 atoms): from 3 s (3 bands, 132 irreducible k-points) to 34 s (4 bands, 2,317 irreducible k-points) on 4 vCPUs (AMD EPYC), summing to 54 s.", "Together these used 37 vCPU-minutes."]}}